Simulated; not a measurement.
{"formula": "LiScGeO4", "space_group": "Pnma", "property": "Seebeck coefficient against doping and temperature", "of": {"carriers": "holes"}, "method": {"name": "Boltzmann equation at a constant relaxation time, on HSE06's bands with spin–orbit coupling, as our own script fitted them to its levels and r²SCAN's", "program": "The DFT code and BoltzTraP2 26.3.1", "known_error": "In our only tests with gaps over 1 eV in r²SCAN, on three oxides and TiCoSb, whose gaps reach 2.2 eV, it fell short of all 14 measured coefficients, typically by a third. Our checks add no k-points between the lines that a note describes, so a value can occasionally be off by several times what they show, above all where many bands cross near an edge, as in a supercell."}, "notes": ["Each mass is that of one parabolic band with as many holes and the same conductivity or Seebeck coefficient.", "The values without an axis are for grains of all orientations side by side.", "While one sign of carrier conducts, the coefficient depends on how the relaxation time changes with energy, and not on its length. The second set of values has scattering in proportion to the density of states, which in doped crystals missed measurements by more, nearly always falling short, and sometimes had the wrong sign.", "Doping only moves the Fermi level in the static crystal's bands, which is crude at 10²¹ per cm³. Phonon drag and polarons are left out, and whether the crystal can be so doped or so heated isn't calculated.", "The remaining notes are on the crystal's structure and ground state.", "The gap in r²SCAN is typically 20 to 30% too narrow, by our tests."], "caution": "Some of these results are doubtful; see the notes after them.", "structure": {"cell": {"a": 10.653, "b": 5.992, "c": 4.963}, "sites": [["Li", "4a", 0, 0, 0], ["Sc", "4c", 0.2285, 0.25, 0.4966], ["Ge", "4c", 0.4105, 0.25, 0.052], ["O", "4c", 0.0585, 0.25, 0.2982], ["O", "4c", 0.4037, 0.25, 0.7047], ["O", "8d", 0.1723, 0.5296, 0.7155]], "relaxed_in": "r²SCAN", "starting_structure": "a calculated one from the Materials Project"}, "values": {"net_doping_per_cm3": [1e+18, 1e+19, 1e+20, 1e+21], "seebeck_coefficient_microvolt_per_K": {"300 K": [682, 484, 288, 120], "600 K": [770, 571, 374, 184], "900 K": [813, 615, 417, 222]}, "seebeck_coefficient_with_scattering_by_density_of_states_microvolt_per_K": {"300 K": [634, 436, 239, 71], "600 K": [719, 521, 324, 138], "900 K": [766, 568, 370, 177]}, "seebeck_coefficient_by_axis_microvolt_per_K": {"a": {"300 K": [687, 489, 292, 108], "600 K": [779, 580, 383, 198], "900 K": [846, 648, 451, 261]}, "b": {"300 K": [689, 490, 296, 128], "600 K": [774, 576, 378, 186], "900 K": [812, 613, 415, 218]}, "c": {"300 K": [633, 435, 236, 36], "600 K": [707, 508, 311, 126], "900 K": [787, 589, 392, 213]}}, "conductivity_over_relaxation_time_1e18_per_ohm_m_s": {"300 K": [0.012, 0.12, 1.2, 10], "600 K": [0.0094, 0.094, 0.94, 8.6], "900 K": [0.0076, 0.076, 0.76, 7.1]}, "conductivity_over_relaxation_time_by_axis_1e18_per_ohm_m_s": {"a": {"300 K": [0.0027, 0.027, 0.27, 2.5], "600 K": [0.0022, 0.022, 0.22, 2.0], "900 K": [0.002, 0.02, 0.2, 1.9]}, "b": {"300 K": [0.028, 0.28, 2.8, 26], "600 K": [0.024, 0.24, 2.4, 22], "900 K": [0.02, 0.2, 1.9, 18]}, "c": {"300 K": [0.0043, 0.043, 0.41, 2.3], "600 K": [0.0021, 0.021, 0.2, 1.4], "900 K": [0.0014, 0.014, 0.13, 1.1]}}, "fermi_level_below_the_valence_band_top_eV": {"300 K": [-0.14, -0.08, -0.02, 0.07], "600 K": [-0.35, -0.23, -0.11, 0.03], "900 K": [-0.57, -0.39, -0.21, -0.02]}, "conductivity_mass_in_electron_masses": {"300 K": [2.4, 2.4, 2.4, 2.8], "600 K": [3.0, 3.0, 3.0, 3.3], "900 K": [3.7, 3.7, 3.7, 4.0]}, "seebeck_mass_in_electron_masses": {"300 K": [4.3, 4.3, 4.3, 4.5], "600 K": [4.2, 4.2, 4.2, 4.2], "900 K": [4.0, 4.0, 4.0, 3.9]}, "highest_power_factor_over_relaxation_time_1e10_W_per_m_K2_s": {"300 K": 15, "600 K": 29, "900 K": 35}, "doping_at_that_power_factor_per_cm3": {"300 K": 7e+20, "600 K": 1e+21, "900 K": 1e+21}, "seebeck_coefficient_at_that_power_factor_microvolt_per_K": {"300 K": 141, "600 K": 184, "900 K": 222}, "gap_of_these_bands_eV": 5.96}, "ground_state": {"method": "r²SCAN", "program": "dft", "energy_above_hull_meV_per_atom": 5, "magnetic_order": "none"}, "notes_on_the_results": {"notes": ["The bands are r²SCAN's, corrected by a fit to HSE06's own levels at 38 k-points. Near the edges the fit misses a point that is left out of it by about 3 meV, on average.", "The bands have a gap of 5.96 eV, against a gap of 4.79 eV in r²SCAN with spin–orbit coupling.", "Within 0.3 eV of their top, the valence bands have maxima at the zone-boundary point k = (0.5, 0, 0) (one valley, shared by 2 bands), at the zone-boundary point k = (0, 0, 0.5) (one valley, 0.22 eV lower) and at the zone-boundary point k = (0, 0.5, 0.5) (one valley, 0.23 eV lower). Here k is in the reciprocal axes of the conventional cell. Valleys with a barrier of under 15 meV between them count as one. Where two bands cross, the interpolation can make the crossing look like a valley.", "The sums count the calculated bands' states within 1.2 eV of the band edges, with BoltzTraP2's limit on the Fermi function's argument (fd._FD_XMAX) set to 60. For the second set, our script finds the mean squared velocity at each energy in bins of 0.005 meV, on up to eight randomly shifted k-meshes.", "BoltzTraP2 interpolated the bands from 513 k-points that symmetry leaves distinct, and misses further points near the edges by about 1 meV. The crystal's lattice planes lie up to 10.7 Å apart, so each k-point near a band edge was put on a line of 16 across the zone, at right angles to those planes. As a check, the sums were repeated with lines of half as many, and with a Fourier series that is smoother from one line to the next, each time with other random shifts. That changes the given tables of Seebeck coefficients and conductivities by 4% or less, with a coefficient's size taken as at least 86 μV/K and at most 500.", "The highest power factor is sought among the dopings of 10¹⁷ to 10²¹ per cm³ that give the coefficient the carriers' own sign, and leave the Fermi level within 0.5 eV of the gap. At 600 and 900 K it is still rising at one of those limits."]}, "run_times": {"this_property": ["r²SCAN+SOC single point with band energies, 7 runs (28 atoms, 36 k-points): from 25 s (bands at 33 k-points) to 47 s (bands at 45 k-points) on 16 vCPUs, summing to 4.5 min.", "Gaussian-process model of a hybrid's correction to the bands, 3 runs: 2 to 3 s each on 4 vCPUs (AMD EPYC), summing to 7 s.", "HSE06+SOC single point with band energies, 5 runs (28 atoms, 18 k-points, bands at 6 k-points, light settings): 1.7 to 2.2 min each on 32 vCPUs (Intel Xeon), summing to 10 min.", "r²SCAN+SOC single point with band energies, 6 runs (28 atoms, 36 k-points): from 68 s (bands at 64 k-points) to 3.2 min (bands at 63 k-points) on 16 vCPUs (Intel Xeon), summing to 14 min.", "BoltzTraP2, band interpolation and Boltzmann transport, 3 runs (28 atoms, 22 bands): from 16 s (279 irreducible k-points) to 24 s (513 irreducible k-points) on 4 vCPUs (AMD EPYC), summing to 61 s.", "BoltzTraP2, band interpolation and search for valleys (28 atoms, 22 bands, 136 irreducible k-points): 2 s on 4 vCPUs (AMD EPYC).", "Together these used 10 vCPU-hours."]}}